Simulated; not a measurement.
{"formula": "Rb3KHg2F9", "space_group": "P-3m1", "property": "band gap", "method": {"name": "HSE06, without phonons or spin–orbit coupling", "program": "dft", "known_error": "In our tests HSE06 and r²SCAN disagreed on which magnets are half-metals, as on Co₂MnSi and Co₂FeSi, and we have no test of one spin's gap against measurement."}, "notes": ["HSE06 exaggerates a metal's splitting of the spins, and can make a half-metal of one that really has no such gap, or no moments.", "The calculation keeps the crystal's symmetry, so it could miss a gap that needs orbitals or charges to order, or atoms to pair.", "The remaining notes are on the crystal's structure and ground state.", "Without a U, r²SCAN can turn an insulating oxide or halide with moments into a metal.", "r²SCAN can give a metal moments that are too large, or that the real one lacks, and can choose the wrong order."], "caution": "The crystal's structure or ground state is in some doubt; see the notes after the results.", "values": {"band_gap_eV": 0.0, "gap_of_one_spin_eV": 4.39, "sizes_of_the_largest_moments_within_atomic_spheres_μB": {"Hg": 0.17, "F": 0.12}}, "structure": {"cell": {"a": 6.462, "c": 7.982}, "sites": [["Rb", "1a", 0, 0, 0], ["Rb", "2d", "1/3", "2/3", 0.3425], ["K", "1b", 0, 0, 0.5], ["Hg", "2d", "1/3", "2/3", 0.8433], ["F", "3e", 0.5, 0, 0], ["F", "6i", 0.1729, 0.8271, 0.6897]], "relaxed_in": "r²SCAN", "starting_structure": "a calculated one from the Alexandria database"}, "ground_state": {"method": "r²SCAN", "program": "dft", "energy_above_hull_meV_per_atom": 14, "band_gap_eV": 0.0, "band_gap_with_spin_orbit_eV": 0.0, "magnetic_order": "ferromagnetic", "kind_of_order_is_decided_in_this_method": false}, "notes_on_the_results": {"notes": ["It is a half-metal in HSE06: the majority spin has a gap of 4.39 eV, with the Fermi level about 0.8 eV above the gap's lower edge.", "In r²SCAN it is a half-metal too.", "The remaining notes are on the crystal's structure and ground state.", "The magnetic order is undecided, since the lowest states are too close to rank with confidence.", "The Hg ions lie on a symmetry axis and, by a rough count from the net moment, may have their d level partly filled, and no run started from a Jahn–Teller distortion that alternates from ion to ion. So r²SCAN could have missed a gap that needs such a distortion, or an order of the orbitals or charges.", "The ground state's Fermi level lies about 0.2 eV below a gap of about 2.7 eV, with 1 hole between them for every 15 atoms."]}, "run_times": {"this_property": ["HSE06 single point with band energies (15 atoms, 72 k-points, bands at 1 k-point, spin-polarised): 68 s on 16 vCPUs (Intel Xeon)."]}}